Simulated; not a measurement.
{"formula": "Y2ScCu3", "space_group": "P4/mmm", "property": "orbital make-up of the electronic states", "method": {"name": "r²SCAN, with Löwdin's projections of the states", "program": "our DFT code", "known_error": "In our tests on 61 crystals, our DFT code and VASP agreed within 0.05 eV on a centre and 1 point on a share nine times in ten, but another choice of orbitals often changes a share by 10 to 60% of itself, and typically moves a centre by 0.1 eV, or by 0.3 for an early metal's d and 0.7 for a metal's p."}, "notes": ["Our DFT code projects the states on free atoms' orbitals, made orthogonal by Löwdin's method, and our own script averages over energy, so counts and shares are approximate.", "A shell's centre is the mean energy of the middle 80% of its filled states, over all its element's atoms, and its marks are the means around their 10% and 90% points. Its count includes its share of the bonds, so a formally empty shell has one too.", "Energies are from the Fermi level, and states are counted down to −12 eV, or −17 for Y 4d and Sc 3d. A shell may have gaps between its marks, so its centre is a mean and needn't be a level. Weight in a distant band can pull a mark far out, and the centre too.", "Densities of states are of both spins, and are converged to about 5%, except beside narrow peaks and in dips. Those at the Fermi level are averaged over about 0.1 eV, so beside a steep edge they take in its tail.", "The rest of the states lies in shells that aren't named, such as most elements' outer s, or in no orbital, as between the atoms. Most metals' empty p shells aren't projected on, so their neighbours' counts and shares take in part of that weight.", "The d shells of Y and Sc are wide enough to take in part of the neighbours' states, so their weight in the filled states and at the Fermi level can be too high."], "structure": {"cell": {"a": 3.389, "c": 10.15}, "sites": [["Y", "2g", 0, 0, 0.3262], ["Sc", "1a", 0, 0, 0], ["Cu", "1d", 0.5, 0.5, 0.5], ["Cu", "2h", 0.5, 0.5, 0.1433]], "relaxed_in": "r²SCAN", "starting_structure": "a calculated one from the Alexandria database"}, "values": {"filled_shells": {"Y 4d": {"electrons_per_atom": 2.3, "centre_eV": -2.0, "lower_mark_eV": -4.1, "upper_mark_eV": -0.3}, "Sc 3d": {"electrons_per_atom": 1.9, "centre_eV": -1.86, "lower_mark_eV": -4.0, "upper_mark_eV": -0.3}, "Cu 3d": {"electrons_per_atom": 9.7, "centre_eV": -3.23, "lower_mark_eV": -3.7, "upper_mark_eV": -2.7}}, "states_at_the_fermi_level_per_eV_per_atom": 0.57, "mean_states_per_eV_per_atom_in_ranges_from_the_fermi_level": {"−1.5 to 0 eV": 0.59, "−0.3 to 0 eV": 0.61, "0 to 0.3 eV": 0.59, "0 to 1.5 eV": 0.76}, "shares_at_the_fermi_level_percent": {"Y 4d": 43, "Sc 3d": 22, "Cu 3d": 8, "the rest": 26}, "states_at_the_fermi_level_per_eV_per_atom_of_its_element": {"Y 4d": 0.74, "Sc 3d": 0.77, "Cu 3d": 0.097}}, "ground_state": {"method": "r²SCAN", "program": "our DFT code", "energy_above_hull_meV_per_atom": 26, "magnetic_order": "none"}, "notes_on_the_results": {"notes": ["Within 1.5 eV of the Fermi level the density of states, per eV and atom and averaged over about 0.1 eV, is highest (1.72) at +0.65 eV. It stays above half of that from +0.43 to +0.88 eV. Within 1.5 eV of the Fermi level it is lowest (0.12) at +1.15 eV."]}, "run_times": {"this_property": ["Our DFT code, r²SCAN single point with density of states (6 atoms, 484 k-points, 2,527-point k-mesh for the density of states): 33 s on 4 vCPUs (AMD EPYC)."]}}